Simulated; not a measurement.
{"formula": "Sc3ZrSn", "space_group": "P2_1/m", "property": "altermagnetism and spin splitting", "method": {"name": "r²SCAN", "program": "dft", "known_error": "Its classing of a given order agreed with a second analysis for all 137 antiferromagnets in our tests, so it is as sure as the calculated order and structure."}, "notes": ["The values leave out spin–orbit coupling."], "caution": "The crystal's structure or ground state is in some doubt; see the notes after the results.", "structure": {"cell": {"a": 5.67, "b": 5.084, "c": 8.306, "beta": 106.75}, "sites": [["Sc", "2e", 0.1404, 0.25, 0.0955], ["Sc", "2e", 0.3332, 0.25, 0.4926], ["Sc", "2e", 0.7537, 0.25, 0.2838], ["Zr", "2e", 0.5057, 0.25, 0.887], ["Sn", "2e", 0.9178, 0.25, 0.6913]], "relaxed_in": "r²SCAN", "starting_structure": "a calculated one from the Alexandria database"}, "values": {"is_altermagnet": false, "largest_spin_moment_within_a_sphere_μB": 0.31}, "ground_state": {"method": "r²SCAN", "program": "dft", "energy_above_hull_meV_per_atom": 55, "magnetic_order": "antiferromagnetic", "kind_of_order_is_decided_in_this_method": false}, "notes_on_the_results": {"notes": ["In the calculated order, spins are parallel out to 5.08 Å, and opposed in all of the Sc3–Sc3 pairs at 5.40 Å and in none of the Sc2–Sc3 pairs at 5.58 Å. An element's sites are numbered as they come in the structure. The real crystal's pattern can be another.", "It isn't an altermagnet, since a translation takes one spin's atoms to the other's, which makes the two spins' bands the same at every k-point. None of the orders that were searched is one.", "The remaining notes are on the crystal's structure and ground state.", "The magnetic order is undecided, since the lowest states are too close to rank with confidence. DFT often gives a metal weak moments that the real one lacks, so this one's may not be real."]}}